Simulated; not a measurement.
{"formula": "Ba4PdBi8", "space_group": "Pmm2", "property": "orbital make-up of the electronic states", "method": {"name": "r²SCAN+rVV10, with Löwdin's projections of the states", "program": "our DFT code", "known_error": "In our tests on 61 crystals, our DFT code and VASP agreed within 0.05 eV on a centre and 1 point on a share nine times in ten, but another choice of orbitals often changes a share by 10 to 60% of itself, and typically moves a centre by 0.1 eV, or by 0.3 for an early metal's d and 0.7 for a metal's p."}, "notes": ["Our DFT code projects the states on free atoms' orbitals, made orthogonal by Löwdin's method, and our own script averages over energy, so counts and shares are approximate.", "A shell's centre is the mean energy of the middle 80% of its filled states, over all its element's atoms, and its marks are the means around their 10% and 90% points. Its count includes its share of the bonds, so a formally empty shell has one too.", "Energies are from the Fermi level, and states are counted down to −12 eV, or −17 for Ba 5p, Bi 6s and Bi 6p. A shell may have gaps between its marks, so its centre is a mean and needn't be a level. Weight in a distant band can pull a mark far out, and the centre too.", "Densities of states are of both spins, and are converged to about 5%, except beside narrow peaks and in dips. Those at the Fermi level are averaged over about 0.1 eV, so beside a steep edge they take in its tail.", "The rest of the states lies in shells that aren't named, such as most elements' outer s, or in no orbital, as between the atoms. Most metals' empty p shells aren't projected on, so their neighbours' counts and shares take in part of that weight.", "The empty d shell of Ba is projected on for the shares, and not for the counts.", "The d shell of Ba is wide enough to take in part of the neighbours' states, so its weight at the Fermi level can be too high.", "These states are calculated without spin–orbit coupling, which would split Ba 5p and Bi 6p."], "values": {"filled_shells": {"Ba 5p": {"electrons_per_atom": 6.0, "centre_eV": -13.86, "lower_mark_eV": -14.2, "upper_mark_eV": -13.1}, "Pd 4d": {"electrons_per_atom": 9.4, "centre_eV": -3.27, "lower_mark_eV": -4.3, "upper_mark_eV": -1.7}, "Bi 6s": {"electrons_per_atom": 1.9, "centre_eV": -10.74, "lower_mark_eV": -12.2, "upper_mark_eV": -7.8}, "Bi 6p": {"electrons_per_atom": 3.7, "centre_eV": -2.25, "lower_mark_eV": -5.2, "upper_mark_eV": -0.7}}, "states_at_the_fermi_level_per_eV_per_atom": 0.39, "mean_states_per_eV_per_atom_in_ranges_from_the_fermi_level": {"−1.5 to 0 eV": 0.58, "−0.3 to 0 eV": 0.32, "0 to 0.3 eV": 0.37, "0 to 1.5 eV": 0.49}, "shares_at_the_fermi_level_percent": {"Bi 6p": 68, "Ba 5d": 18, "Pd 4d": 6, "Bi 6s": 4, "the rest": 4}, "states_at_the_fermi_level_per_eV_per_atom_of_its_element": {"Ba 5d": 0.23, "Pd 4d": 0.28, "Bi 6s": 0.026, "Bi 6p": 0.42}}, "structure": {"cell": {"a": 4.764, "b": 5.046, "c": 18.794}, "sites": [["Ba", "1a", 0, 0, 0], ["Ba", "1b", 0, 0.5, 0.4908], ["Ba", "1c", 0.5, 0, 0.205], ["Ba", "1d", 0.5, 0.5, 0.7016], ["Pd", "1a", 0, 0, 0.7871], ["Bi", "1a", 0, 0, 0.3536], ["Bi", "1a", 0, 0, 0.6399], ["Bi", "1b", 0, 0.5, 0.1567], ["Bi", "1b", 0, 0.5, 0.8568], ["Bi", "1c", 0.5, 0, 0.5327], ["Bi", "1c", 0.5, 0, 0.8557], ["Bi", "1d", 0.5, 0.5, 0.0486], ["Bi", "1d", 0.5, 0.5, 0.3425]], "relaxed_in": "r²SCAN+rVV10", "starting_structure": "a calculated one from the Alexandria database"}, "ground_state": {"method": "r²SCAN+rVV10", "program": "our DFT code", "energy_above_hull_meV_per_atom": 31, "magnetic_order": "none"}, "notes_on_the_results": {"notes": ["Within 1.5 eV of the Fermi level the density of states, per eV and atom and averaged over about 0.1 eV, is highest (0.94) at the lower end of that range. Within 1.5 eV of the Fermi level it is lowest (0.29) at −0.30 eV."]}, "run_times": {"this_property": ["Our DFT code, r²SCAN+rVV10 single point with density of states, 2 runs (13 atoms, 168 k-points, 728-point k-mesh for the density of states): 2.1 to 2.3 min each on 16 vCPUs (AMD EPYC).", "Of these, the runs added for the analysis of the shells (methods run: r²SCAN+rVV10) used 34 vCPU-minutes.", "Of these, the runs added for the analysis of the Fermi level (methods run: r²SCAN+rVV10) used 37 vCPU-minutes.", "A calculation may also rest on runs that weren't added for it."]}}